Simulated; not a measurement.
{"material": "amorphous Si₇₀N₃₀ at 2.268 g/cm³", "nominal_atomic_percent": {"N": 30.0, "Si": 70.0}, "how_its_cells_were_made": "Learned potentials (NEPs) cooled 6 melts of about 100 atoms (starting temperature 3100 to 3300 K) at 5.5 to 23 K/ps, at the stated density. Of several coolings of each, the amorphous one of lowest energy was annealed by the learned potential PET-MAD. The amorphous ones were 6 from NEP89. VASP, in r²SCAN+rVV10 without spin, then relaxed each glass's atoms at 0 K. Springs hindered gas molecules from forming while it was hot. The density is an input. So fast a quench leaves far more dangling bonds than a real film has, and the composition may really crystallise or unmix.", "cell": "Number 4 of 6. One cell's values scatter about the glass's.", "atoms_in_the_cell": {"N": 30, "Si": 70}, "structure": {"method": "A learned potential's quench, last relaxed in r²SCAN+rVV10 by our DFT code.", "cubic_cell_side_angstrom": 12.044, "positions_angstrom": {"N": [[8.4, 3.53, 6.09], [4.76, 1.37, 0.49], [0.39, 5.94, 4.31], [6.17, 0.74, 2.87], [4.15, 2.54, 3.08], [6.11, 4.4, 7.6], [2.79, 5.6, 0.06], [0.52, 4.7, 1.69], [10.04, 3.18, 0.98], [1.7, 3.63, 4.23], [7.61, 6.42, 3.58], [2.5, 2.9, 0.64], [5.06, 4.15, 0.97], [9.82, 6.47, 5.42], [2.7, 6.74, 5.78], [0.1, 7.36, 6.77], [10.54, 5.94, 0.29], [3.07, 5.13, 2.79], [1.07, 4.66, 6.84], [4.2, 4.35, 5.37], [8.68, 1.15, 4.71], [10.05, 5.18, 2.93], [11.11, 3.76, 5.36], [6.11, 2.43, 5.21], [7.81, 5.13, 1.06], [6.84, 4.27, 10.55], [8.04, 3.41, 3.23], [4.12, 4.72, 9.73], [6.91, 11.43, 0.95], [7.31, 2.37, 0.76]], "Si": [[1.57, 4.35, 0.32], [7.46, 11.02, 7.3], [10.37, 1.38, 7.81], [5.04, 11.0, 7.33], [5.07, 8.58, 7.47], [3.39, 10.3, 12.0], [8.03, 6.62, 5.28], [9.46, 0.74, 9.93], [8.31, 8.43, 0.53], [5.2, 7.38, 9.59], [5.2, 3.35, 6.42], [9.52, 5.3, 8.23], [7.64, 4.91, 6.86], [10.17, 10.35, 9.67], [1.1, 4.58, 8.61], [8.69, 2.44, 1.88], [8.61, 4.58, 10.28], [9.66, 9.47, 7.37], [1.17, 10.26, 11.37], [11.41, 11.64, 3.35], [5.17, 1.48, 4.04], [3.04, 8.41, 6.3], [7.78, 2.63, 4.77], [3.39, 3.82, 3.93], [2.19, 2.09, 11.12], [10.9, 10.81, 5.65], [0.21, 11.99, 7.34], [10.04, 2.84, 11.26], [2.0, 1.2, 6.45], [11.68, 7.15, 11.7], [6.29, 1.0, 1.13], [10.38, 9.16, 11.78], [3.29, 6.11, 10.46], [9.12, 0.24, 6.14], [3.88, 0.43, 11.33], [8.79, 6.13, 11.98], [0.22, 3.31, 10.52], [1.05, 8.5, 0.98], [3.19, 9.07, 2.04], [7.01, 10.27, 11.67], [0.81, 3.35, 5.68], [7.32, 11.73, 9.64], [1.34, 4.97, 3.19], [4.0, 5.52, 1.32], [1.07, 6.17, 5.93], [1.11, 8.3, 7.92], [4.99, 7.62, 1.4], [5.01, 0.41, 9.19], [1.14, 6.68, 9.7], [10.02, 3.49, 6.72], [4.3, 6.09, 5.51], [9.18, 0.42, 3.16], [10.41, 7.17, 6.94], [5.76, 4.96, 9.31], [7.15, 11.33, 2.74], [3.86, 2.0, 7.79], [5.17, 8.85, 11.41], [8.3, 5.05, 2.75], [3.81, 11.95, 5.33], [11.73, 10.42, 1.21], [10.85, 4.69, 1.47], [4.07, 2.72, 1.32], [3.74, 9.78, 4.32], [6.23, 9.52, 4.07], [10.8, 5.33, 4.48], [0.4, 10.31, 9.04], [6.67, 3.98, 0.3], [3.0, 3.45, 9.33], [7.02, 7.81, 2.61], [7.1, 8.7, 6.15]]}}, "density": {"method": "It's an input.", "g_per_cm3": 2.27}, "pressure": {"method": "The static pressure at that density, in r²SCAN+rVV10 by our DFT code.", "known_error": "It was within 1.5 GPa of VASP's in 19 films. It depends on the quench, and isn't a prediction of a deposited film's stress.", "gpa": -5.0}, "thermal_conductivity": {"method": "Calculated by the harmonic theory of Allen and Feldman, in r²SCAN+rVV10 without spin, by our plane-wave PAW DFT code. That relaxed the cell's atoms again at its volume, to 0.003 eV/Å, and found its force constants by perturbation theory, at 500 eV and the k-point (¼, ¼, ¼). They were interpolated to 4×4×4 wavevectors, with the long-ranged forces of the Born charges. A mode's diffusivity sums its couplings to the others by the heat flux, and we gave that sum's delta function a Gaussian's standard deviation of 1.3 meV, which is four spacings of the lower half of the modes. The modes have Bose–Einstein statistics, and the structure is frozen at every temperature. Anharmonicity, the long free paths of sound waves, any electrons' heat and a film's interfaces are left out.", "known_error": "It failed its check, and can read far too low. For 17 films of silicon nitride, silicon and carbon at room temperature, it gave a median 0.7 of the measured value, and 0.4 to 1.0 for eight in ten. It told them apart no better than one constant does. Hydrogenated silicon came out at a third of the measured value, and a bulk diamond-like carbon at under a tenth. Three carbon films read 0.8 to 1.5 at room temperature, and 0.4 to 0.9 at 100 K.", "cautions": ["Some of these results are doubtful; see the notes after them."], "at_300_k_w_per_m_k": 0.763, "along_x_y_and_z_at_300_k_w_per_m_k": [0.802, 0.622, 0.865], "by_temperature_w_per_m_k": {"100 K": 0.4, "150 K": 0.56, "200 K": 0.659, "250 K": 0.722, "300 K": 0.763, "400 K": 0.812, "500 K": 0.838, "600 K": 0.853}, "notes_on_the_results": {"cautions": ["In this cell, halving or doubling the Gaussian changes the value at 100 K by 14%."]}}, "dielectric_response": {"method": "Perturbation theory in r²SCAN+rVV10 by our DFT code, on a shifted 2×2×2 mesh, with the ions' part from the harmonic modes at Γ. One soft mode can dominate that part in a cell.", "known_error": "These weren't checked against measurements, and defect levels in a quenched cell's gap can inflate them. In 16 cells the electronic constant was a median 7% above that of a method in VASP, and the static one 11%.", "electronic_dielectric_constant": 10.3, "static_dielectric_constant": 12.9, "mean_born_charges_e": {"N": -3.11, "Si": 1.33}}, "notes_on_the_results": {"remarks": ["The cells that count have small voids, as 2% of their volume lies over 2.5 Å from any atom."]}, "run_times": ["r²SCAN+rVV10 relaxation, perturbation theory with a field and Allen–Feldman sums in our DFT code (100 atoms): 814 s on 16 vCPUs (AMD EPYC)."]}